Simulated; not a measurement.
{"series": "A molecule breaks one of a surface atom's bonds (the proton's relay: none; the surface: Ge(111), with one Br on each top Ge atom; the site: 1; the bond: to *Ge (a back bond); the atom's end groups: Br; the atom's bonds to the solid: 3)", "what_changes": "the etchant", "about": "These values are gathered from the members' own records, and the series may have further members that aren't given here. A pair of members is compared in the methods that have both. The methods disagree on it if two put it in opposite orders, each by more than any stated margin, and it's otherwise too close to tell if one is within that margin. Signs are counted likewise. A percentage is null where the mean size is within the margin. Agreement between methods doesn't show that they're right.", "quantities": [{"quantity": "the barrier from the lowest earlier minimum on the surface to the saddle, in eV", "methods_and_checks": [{"for": ["Br₂", "HF"], "about": "Plane-wave PAW DFT on slabs in VASP 6.6.1, with no zero-point terms. A learned potential proposed the structures, r²SCAN+rVV10 converged them, and any other method is a single point on those. Where 17 saddles from the same search were set against experiments, mostly for small molecules on silicon and metals, r²SCAN+rVV10's energy from the gas was off by 0.38 eV on average (70% of their mean size), and too low in 16. Against seven measured activation energies of eliminations from silanes, halodisilanes and germanes in the gas, r²SCAN+rVV10 with zero-point terms was off by 0.18 eV on average (8%), and missed our mark on the changes between like reactions (0.28 eV off, or about 100% of their mean size). On those molecules ωB97M-V (7%) and CCSD(T) (5%) met our marks. The highest step of one atom's removal didn't predict the measured activation energies of eight whole etches of Si and SiO₂, and missed our mark. Three of those, all by halogens or their atoms, had a stage for which no path to a stable product was found, and the other five were off by 0.8 eV on average (about 80%). These checks, and any counts of repeated searches, are from calculations in our DFT code, another code. The quickest 26 of 28 steps that were searched afresh in both codes had the same sort of outcome, though in one a search found only a part of the path. Their r²SCAN+rVV10 barriers and other energies differed by a mean 0.018 eV (under 2%), and by at most 0.05 eV but for two reaction energies (0.13 and 0.28 eV), whose searches probably found different products. The other 2 weren't compared. RPBE has no dispersion term, so can put a state that dispersion binds, as it does a large adsorbed molecule, far too high. The methods' agreement is therefore also counted without it."}, {"for": ["HBr"], "about": "Plane-wave PAW DFT on slabs in VASP 6.6.1, with no zero-point terms. A learned potential proposed the structures, r²SCAN+rVV10 converged them, and any other method is a single point on those. Where 17 saddles from the same search were set against experiments, mostly for small molecules on silicon and metals, r²SCAN+rVV10's energy from the gas was off by 0.38 eV on average (70% of their mean size), and too low in 16. Against seven measured activation energies of eliminations from silanes, halodisilanes and germanes in the gas, r²SCAN+rVV10 with zero-point terms was off by 0.18 eV on average (8%), and missed our mark on the changes between like reactions (0.28 eV off, or about 100% of their mean size). On those molecules ωB97M-V (7%) and CCSD(T) (5%) met our marks. The highest step of one atom's removal didn't predict the measured activation energies of eight whole etches of Si and SiO₂, and missed our mark. Three of those, all by halogens or their atoms, had a stage for which no path to a stable product was found, and the other five were off by 0.8 eV on average (about 80%). These checks, and any counts of repeated searches, are from calculations in our DFT code, another code. The quickest 26 of 28 steps that were searched afresh in both codes had the same sort of outcome, though in one a search found only a part of the path. Their r²SCAN+rVV10 barriers and other energies differed by a mean 0.018 eV (under 2%), and by at most 0.05 eV but for two reaction energies (0.13 and 0.28 eV), whose searches probably found different products. The other 2 weren't compared. RPBE has no dispersion term, so can put a state that dispersion binds, as it does a large adsorbed molecule, far too high. The methods' agreement is therefore also counted without it. A value “on a cluster” is a hybrid's on the slab, corrected to the named method on a cluster that is cut from it, and so isn't independent of that hybrid's."}], "members": [{"member": "Br₂", "note": "No path was found. A search for the etchant's first reaction there has a record of its own."}, {"member": "HBr", "r²SCAN+rVV10": 3.39, "HSE06-D3(BJ)": 3.37, "rev-vdW-DF2": 3.11, "RPBE": 3.99, "ωB97M-V on a cluster": 3.65}, {"member": "HF", "note": "Its own record lists a doubt. The path's end has H74 on the far side of Ge39 from the bond that parted.", "r²SCAN+rVV10": 2.74, "HSE06-D3(BJ)": 2.98, "rev-vdW-DF2": 2.5, "RPBE": 2.96}], "agreement": {"margin": 0.03, "all methods but RPBE and ωB97M-V on a cluster": {"on_each_member's_sign": {"agree": 2, "disagree": 0}, "on_each_pair's_order": {"agree": 1, "disagree": 0}}, "all methods": {"on_each_member's_sign": {"agree": 2, "disagree": 0}, "on_each_pair's_order": {"agree": 1, "disagree": 0}}, "HSE06-D3(BJ) against r²SCAN+rVV10": {"on_each_member's_sign": {"agree": 2, "disagree": 0}, "on_each_pair's_order": {"agree": 1, "disagree": 0}, "mean_difference": 0.11, "mean_absolute_difference_as_percent_of_the_mean_size": 4.2, "mean_absolute_difference_in_changes_between_members_as_percent_of_their_mean_size": 40.0}, "rev-vdW-DF2 against r²SCAN+rVV10": {"on_each_member's_sign": {"agree": 2, "disagree": 0}, "on_each_pair's_order": {"agree": 1, "disagree": 0}, "mean_difference": -0.26, "mean_absolute_difference_as_percent_of_the_mean_size": 8.5, "mean_absolute_difference_in_changes_between_members_as_percent_of_their_mean_size": 6.2}, "RPBE against r²SCAN+rVV10": {"on_each_member's_sign": {"agree": 2, "disagree": 0}, "on_each_pair's_order": {"agree": 1, "disagree": 0}, "mean_difference": 0.41, "mean_absolute_difference_as_percent_of_the_mean_size": 13.4, "mean_absolute_difference_in_changes_between_members_as_percent_of_their_mean_size": 58.5}}}, {"quantity": "the largest rise on the whole way from the reactants to the products, any desorption included, in eV", "methods_and_checks": [{"for": ["Br₂", "HF"], "about": "Plane-wave PAW DFT on slabs in VASP 6.6.1, with no zero-point terms. A learned potential proposed the structures, r²SCAN+rVV10 converged them, and any other method is a single point on those. Where 17 saddles from the same search were set against experiments, mostly for small molecules on silicon and metals, r²SCAN+rVV10's energy from the gas was off by 0.38 eV on average (70% of their mean size), and too low in 16. Against seven measured activation energies of eliminations from silanes, halodisilanes and germanes in the gas, r²SCAN+rVV10 with zero-point terms was off by 0.18 eV on average (8%), and missed our mark on the changes between like reactions (0.28 eV off, or about 100% of their mean size). On those molecules ωB97M-V (7%) and CCSD(T) (5%) met our marks. The highest step of one atom's removal didn't predict the measured activation energies of eight whole etches of Si and SiO₂, and missed our mark. Three of those, all by halogens or their atoms, had a stage for which no path to a stable product was found, and the other five were off by 0.8 eV on average (about 80%). These checks, and any counts of repeated searches, are from calculations in our DFT code, another code. The quickest 26 of 28 steps that were searched afresh in both codes had the same sort of outcome, though in one a search found only a part of the path. Their r²SCAN+rVV10 barriers and other energies differed by a mean 0.018 eV (under 2%), and by at most 0.05 eV but for two reaction energies (0.13 and 0.28 eV), whose searches probably found different products. The other 2 weren't compared. RPBE has no dispersion term, so can put a state that dispersion binds, as it does a large adsorbed molecule, far too high. The methods' agreement is therefore also counted without it."}, {"for": ["HBr"], "about": "Plane-wave PAW DFT on slabs in VASP 6.6.1, with no zero-point terms. A learned potential proposed the structures, r²SCAN+rVV10 converged them, and any other method is a single point on those. Where 17 saddles from the same search were set against experiments, mostly for small molecules on silicon and metals, r²SCAN+rVV10's energy from the gas was off by 0.38 eV on average (70% of their mean size), and too low in 16. Against seven measured activation energies of eliminations from silanes, halodisilanes and germanes in the gas, r²SCAN+rVV10 with zero-point terms was off by 0.18 eV on average (8%), and missed our mark on the changes between like reactions (0.28 eV off, or about 100% of their mean size). On those molecules ωB97M-V (7%) and CCSD(T) (5%) met our marks. The highest step of one atom's removal didn't predict the measured activation energies of eight whole etches of Si and SiO₂, and missed our mark. Three of those, all by halogens or their atoms, had a stage for which no path to a stable product was found, and the other five were off by 0.8 eV on average (about 80%). These checks, and any counts of repeated searches, are from calculations in our DFT code, another code. The quickest 26 of 28 steps that were searched afresh in both codes had the same sort of outcome, though in one a search found only a part of the path. Their r²SCAN+rVV10 barriers and other energies differed by a mean 0.018 eV (under 2%), and by at most 0.05 eV but for two reaction energies (0.13 and 0.28 eV), whose searches probably found different products. The other 2 weren't compared. RPBE has no dispersion term, so can put a state that dispersion binds, as it does a large adsorbed molecule, far too high. The methods' agreement is therefore also counted without it. A value “on a cluster” is a hybrid's on the slab, corrected to the named method on a cluster that is cut from it, and so isn't independent of that hybrid's."}], "members": [{"member": "Br₂", "note": "No path was found. A search for the etchant's first reaction there has a record of its own."}, {"member": "HBr", "r²SCAN+rVV10": 3.39, "HSE06-D3(BJ)": 3.37, "rev-vdW-DF2": 3.11, "RPBE": 4.05, "ωB97M-V on a cluster": 3.65}, {"member": "HF", "note": "Its own record lists a doubt. The path's end has H74 on the far side of Ge39 from the bond that parted.", "r²SCAN+rVV10": 2.74, "HSE06-D3(BJ)": 2.98, "rev-vdW-DF2": 2.5, "RPBE": 2.96}], "agreement": {"margin": 0.03, "all methods but RPBE and ωB97M-V on a cluster": {"on_each_member's_sign": {"agree": 2, "disagree": 0}, "on_each_pair's_order": {"agree": 1, "disagree": 0}}, "all methods": {"on_each_member's_sign": {"agree": 2, "disagree": 0}, "on_each_pair's_order": {"agree": 1, "disagree": 0}}, "HSE06-D3(BJ) against r²SCAN+rVV10": {"on_each_member's_sign": {"agree": 2, "disagree": 0}, "on_each_pair's_order": {"agree": 1, "disagree": 0}, "mean_difference": 0.11, "mean_absolute_difference_as_percent_of_the_mean_size": 4.2, "mean_absolute_difference_in_changes_between_members_as_percent_of_their_mean_size": 40.0}, "rev-vdW-DF2 against r²SCAN+rVV10": {"on_each_member's_sign": {"agree": 2, "disagree": 0}, "on_each_pair's_order": {"agree": 1, "disagree": 0}, "mean_difference": -0.26, "mean_absolute_difference_as_percent_of_the_mean_size": 8.5, "mean_absolute_difference_in_changes_between_members_as_percent_of_their_mean_size": 6.2}, "RPBE against r²SCAN+rVV10": {"on_each_member's_sign": {"agree": 2, "disagree": 0}, "on_each_pair's_order": {"agree": 1, "disagree": 0}, "mean_difference": 0.44, "mean_absolute_difference_as_percent_of_the_mean_size": 14.4, "mean_absolute_difference_in_changes_between_members_as_percent_of_their_mean_size": 67.7}}}, {"quantity": "the saddle's energy from the gas, in eV", "methods_and_checks": [{"for": ["Br₂", "HF"], "about": "Plane-wave PAW DFT on slabs in VASP 6.6.1, with no zero-point terms. A learned potential proposed the structures, r²SCAN+rVV10 converged them, and any other method is a single point on those. Where 17 saddles from the same search were set against experiments, mostly for small molecules on silicon and metals, r²SCAN+rVV10's energy from the gas was off by 0.38 eV on average (70% of their mean size), and too low in 16. Against seven measured activation energies of eliminations from silanes, halodisilanes and germanes in the gas, r²SCAN+rVV10 with zero-point terms was off by 0.18 eV on average (8%), and missed our mark on the changes between like reactions (0.28 eV off, or about 100% of their mean size). On those molecules ωB97M-V (7%) and CCSD(T) (5%) met our marks. The highest step of one atom's removal didn't predict the measured activation energies of eight whole etches of Si and SiO₂, and missed our mark. Three of those, all by halogens or their atoms, had a stage for which no path to a stable product was found, and the other five were off by 0.8 eV on average (about 80%). These checks, and any counts of repeated searches, are from calculations in our DFT code, another code. The quickest 26 of 28 steps that were searched afresh in both codes had the same sort of outcome, though in one a search found only a part of the path. Their r²SCAN+rVV10 barriers and other energies differed by a mean 0.018 eV (under 2%), and by at most 0.05 eV but for two reaction energies (0.13 and 0.28 eV), whose searches probably found different products. The other 2 weren't compared. RPBE has no dispersion term, so can put a state that dispersion binds, as it does a large adsorbed molecule, far too high. The methods' agreement is therefore also counted without it."}, {"for": ["HBr"], "about": "Plane-wave PAW DFT on slabs in VASP 6.6.1, with no zero-point terms. A learned potential proposed the structures, r²SCAN+rVV10 converged them, and any other method is a single point on those. Where 17 saddles from the same search were set against experiments, mostly for small molecules on silicon and metals, r²SCAN+rVV10's energy from the gas was off by 0.38 eV on average (70% of their mean size), and too low in 16. Against seven measured activation energies of eliminations from silanes, halodisilanes and germanes in the gas, r²SCAN+rVV10 with zero-point terms was off by 0.18 eV on average (8%), and missed our mark on the changes between like reactions (0.28 eV off, or about 100% of their mean size). On those molecules ωB97M-V (7%) and CCSD(T) (5%) met our marks. The highest step of one atom's removal didn't predict the measured activation energies of eight whole etches of Si and SiO₂, and missed our mark. Three of those, all by halogens or their atoms, had a stage for which no path to a stable product was found, and the other five were off by 0.8 eV on average (about 80%). These checks, and any counts of repeated searches, are from calculations in our DFT code, another code. The quickest 26 of 28 steps that were searched afresh in both codes had the same sort of outcome, though in one a search found only a part of the path. Their r²SCAN+rVV10 barriers and other energies differed by a mean 0.018 eV (under 2%), and by at most 0.05 eV but for two reaction energies (0.13 and 0.28 eV), whose searches probably found different products. The other 2 weren't compared. RPBE has no dispersion term, so can put a state that dispersion binds, as it does a large adsorbed molecule, far too high. The methods' agreement is therefore also counted without it. A value “on a cluster” is a hybrid's on the slab, corrected to the named method on a cluster that is cut from it, and so isn't independent of that hybrid's."}], "members": [{"member": "Br₂", "note": "No path was found. A search for the etchant's first reaction there has a record of its own."}, {"member": "HBr", "r²SCAN+rVV10": 3.19, "HSE06-D3(BJ)": 3.14, "rev-vdW-DF2": 2.91, "RPBE": 4.05, "ωB97M-V on a cluster": 3.45}, {"member": "HF", "note": "Its own record lists a doubt. The path's end has H74 on the far side of Ge39 from the bond that parted.", "r²SCAN+rVV10": 2.52, "HSE06-D3(BJ)": 2.8, "rev-vdW-DF2": 2.33, "RPBE": 2.96}], "agreement": {"margin": 0.03, "all methods but RPBE and ωB97M-V on a cluster": {"on_each_member's_sign": {"agree": 2, "disagree": 0}, "on_each_pair's_order": {"agree": 1, "disagree": 0}}, "all methods": {"on_each_member's_sign": {"agree": 2, "disagree": 0}, "on_each_pair's_order": {"agree": 1, "disagree": 0}}, "HSE06-D3(BJ) against r²SCAN+rVV10": {"on_each_member's_sign": {"agree": 2, "disagree": 0}, "on_each_pair's_order": {"agree": 1, "disagree": 0}, "mean_difference": 0.115, "mean_absolute_difference_as_percent_of_the_mean_size": 5.8, "mean_absolute_difference_in_changes_between_members_as_percent_of_their_mean_size": 49.3}, "rev-vdW-DF2 against r²SCAN+rVV10": {"on_each_member's_sign": {"agree": 2, "disagree": 0}, "on_each_pair's_order": {"agree": 1, "disagree": 0}, "mean_difference": -0.235, "mean_absolute_difference_as_percent_of_the_mean_size": 8.2, "mean_absolute_difference_in_changes_between_members_as_percent_of_their_mean_size": 13.4}, "RPBE against r²SCAN+rVV10": {"on_each_member's_sign": {"agree": 2, "disagree": 0}, "on_each_pair's_order": {"agree": 1, "disagree": 0}, "mean_difference": 0.65, "mean_absolute_difference_as_percent_of_the_mean_size": 22.8, "mean_absolute_difference_in_changes_between_members_as_percent_of_their_mean_size": 62.7}}}, {"quantity": "the reaction energy, in eV", "methods_and_checks": [{"for": ["Br₂", "HF"], "about": "Plane-wave PAW DFT on slabs in VASP 6.6.1, with no zero-point terms. A learned potential proposed the structures, r²SCAN+rVV10 converged them, and any other method is a single point on those. Where 17 saddles from the same search were set against experiments, mostly for small molecules on silicon and metals, r²SCAN+rVV10's energy from the gas was off by 0.38 eV on average (70% of their mean size), and too low in 16. Against seven measured activation energies of eliminations from silanes, halodisilanes and germanes in the gas, r²SCAN+rVV10 with zero-point terms was off by 0.18 eV on average (8%), and missed our mark on the changes between like reactions (0.28 eV off, or about 100% of their mean size). On those molecules ωB97M-V (7%) and CCSD(T) (5%) met our marks. The highest step of one atom's removal didn't predict the measured activation energies of eight whole etches of Si and SiO₂, and missed our mark. Three of those, all by halogens or their atoms, had a stage for which no path to a stable product was found, and the other five were off by 0.8 eV on average (about 80%). These checks, and any counts of repeated searches, are from calculations in our DFT code, another code. The quickest 26 of 28 steps that were searched afresh in both codes had the same sort of outcome, though in one a search found only a part of the path. Their r²SCAN+rVV10 barriers and other energies differed by a mean 0.018 eV (under 2%), and by at most 0.05 eV but for two reaction energies (0.13 and 0.28 eV), whose searches probably found different products. The other 2 weren't compared. RPBE has no dispersion term, so can put a state that dispersion binds, as it does a large adsorbed molecule, far too high. The methods' agreement is therefore also counted without it."}, {"for": ["HBr"], "about": "Plane-wave PAW DFT on slabs in VASP 6.6.1, with no zero-point terms. A learned potential proposed the structures, r²SCAN+rVV10 converged them, and any other method is a single point on those. Where 17 saddles from the same search were set against experiments, mostly for small molecules on silicon and metals, r²SCAN+rVV10's energy from the gas was off by 0.38 eV on average (70% of their mean size), and too low in 16. Against seven measured activation energies of eliminations from silanes, halodisilanes and germanes in the gas, r²SCAN+rVV10 with zero-point terms was off by 0.18 eV on average (8%), and missed our mark on the changes between like reactions (0.28 eV off, or about 100% of their mean size). On those molecules ωB97M-V (7%) and CCSD(T) (5%) met our marks. The highest step of one atom's removal didn't predict the measured activation energies of eight whole etches of Si and SiO₂, and missed our mark. Three of those, all by halogens or their atoms, had a stage for which no path to a stable product was found, and the other five were off by 0.8 eV on average (about 80%). These checks, and any counts of repeated searches, are from calculations in our DFT code, another code. The quickest 26 of 28 steps that were searched afresh in both codes had the same sort of outcome, though in one a search found only a part of the path. Their r²SCAN+rVV10 barriers and other energies differed by a mean 0.018 eV (under 2%), and by at most 0.05 eV but for two reaction energies (0.13 and 0.28 eV), whose searches probably found different products. The other 2 weren't compared. RPBE has no dispersion term, so can put a state that dispersion binds, as it does a large adsorbed molecule, far too high. The methods' agreement is therefore also counted without it. A value “on a cluster” is a hybrid's on the slab, corrected to the named method on a cluster that is cut from it, and so isn't independent of that hybrid's."}], "members": [{"member": "Br₂", "note": "Other bonds changed too, so its value isn't this step's. A search for the etchant's first reaction there has a record of its own."}, {"member": "HBr", "r²SCAN+rVV10": 1.97, "HSE06-D3(BJ)": 1.84, "rev-vdW-DF2": 1.84, "RPBE": 2.9, "ωB97M-V on a cluster": 1.84}, {"member": "HF", "note": "Its own record lists a doubt. It's to the lowest product found. The path's own is +1.52 eV in r²SCAN+rVV10. ", "r²SCAN+rVV10": 1.06, "HSE06-D3(BJ)": 1.3, "rev-vdW-DF2": 1.15, "RPBE": 1.8}], "agreement": {"margin": 0.03, "all methods but RPBE and ωB97M-V on a cluster": {"on_each_member's_sign": {"agree": 2, "disagree": 0}, "on_each_pair's_order": {"agree": 1, "disagree": 0}}, "all methods": {"on_each_member's_sign": {"agree": 2, "disagree": 0}, "on_each_pair's_order": {"agree": 1, "disagree": 0}}, "HSE06-D3(BJ) against r²SCAN+rVV10": {"on_each_member's_sign": {"agree": 2, "disagree": 0}, "on_each_pair's_order": {"agree": 1, "disagree": 0}, "mean_difference": 0.055, "mean_absolute_difference_as_percent_of_the_mean_size": 12.2, "mean_absolute_difference_in_changes_between_members_as_percent_of_their_mean_size": 40.7}, "rev-vdW-DF2 against r²SCAN+rVV10": {"on_each_member's_sign": {"agree": 2, "disagree": 0}, "on_each_pair's_order": {"agree": 1, "disagree": 0}, "mean_difference": -0.02, "mean_absolute_difference_as_percent_of_the_mean_size": 7.3, "mean_absolute_difference_in_changes_between_members_as_percent_of_their_mean_size": 24.2}, "RPBE against r²SCAN+rVV10": {"on_each_member's_sign": {"agree": 2, "disagree": 0}, "on_each_pair's_order": {"agree": 1, "disagree": 0}, "mean_difference": 0.835, "mean_absolute_difference_as_percent_of_the_mean_size": 55.1, "mean_absolute_difference_in_changes_between_members_as_percent_of_their_mean_size": 20.9}}}, {"quantity": "the adsorption energy, in eV", "methods_and_checks": [{"for": ["HBr"], "about": "Plane-wave PAW DFT on slabs in VASP 6.6.1, with no zero-point terms. A learned potential proposed the structures, r²SCAN+rVV10 converged them, and any other method is a single point on those. Where 17 saddles from the same search were set against experiments, mostly for small molecules on silicon and metals, r²SCAN+rVV10's energy from the gas was off by 0.38 eV on average (70% of their mean size), and too low in 16. Against seven measured activation energies of eliminations from silanes, halodisilanes and germanes in the gas, r²SCAN+rVV10 with zero-point terms was off by 0.18 eV on average (8%), and missed our mark on the changes between like reactions (0.28 eV off, or about 100% of their mean size). On those molecules ωB97M-V (7%) and CCSD(T) (5%) met our marks. The highest step of one atom's removal didn't predict the measured activation energies of eight whole etches of Si and SiO₂, and missed our mark. Three of those, all by halogens or their atoms, had a stage for which no path to a stable product was found, and the other five were off by 0.8 eV on average (about 80%). These checks, and any counts of repeated searches, are from calculations in our DFT code, another code. The quickest 26 of 28 steps that were searched afresh in both codes had the same sort of outcome, though in one a search found only a part of the path. Their r²SCAN+rVV10 barriers and other energies differed by a mean 0.018 eV (under 2%), and by at most 0.05 eV but for two reaction energies (0.13 and 0.28 eV), whose searches probably found different products. The other 2 weren't compared. RPBE has no dispersion term, so can put a state that dispersion binds, as it does a large adsorbed molecule, far too high. The methods' agreement is therefore also counted without it. A value “on a cluster” is a hybrid's on the slab, corrected to the named method on a cluster that is cut from it, and so isn't independent of that hybrid's."}, {"for": ["HF"], "about": "Plane-wave PAW DFT on slabs in VASP 6.6.1, with no zero-point terms. A learned potential proposed the structures, r²SCAN+rVV10 converged them, and any other method is a single point on those. Where 17 saddles from the same search were set against experiments, mostly for small molecules on silicon and metals, r²SCAN+rVV10's energy from the gas was off by 0.38 eV on average (70% of their mean size), and too low in 16. Against seven measured activation energies of eliminations from silanes, halodisilanes and germanes in the gas, r²SCAN+rVV10 with zero-point terms was off by 0.18 eV on average (8%), and missed our mark on the changes between like reactions (0.28 eV off, or about 100% of their mean size). On those molecules ωB97M-V (7%) and CCSD(T) (5%) met our marks. The highest step of one atom's removal didn't predict the measured activation energies of eight whole etches of Si and SiO₂, and missed our mark. Three of those, all by halogens or their atoms, had a stage for which no path to a stable product was found, and the other five were off by 0.8 eV on average (about 80%). These checks, and any counts of repeated searches, are from calculations in our DFT code, another code. The quickest 26 of 28 steps that were searched afresh in both codes had the same sort of outcome, though in one a search found only a part of the path. Their r²SCAN+rVV10 barriers and other energies differed by a mean 0.018 eV (under 2%), and by at most 0.05 eV but for two reaction energies (0.13 and 0.28 eV), whose searches probably found different products. The other 2 weren't compared. RPBE has no dispersion term, so can put a state that dispersion binds, as it does a large adsorbed molecule, far too high. The methods' agreement is therefore also counted without it."}], "members": [{"member": "HBr", "r²SCAN+rVV10": -0.2, "HSE06-D3(BJ)": -0.22, "rev-vdW-DF2": -0.19, "RPBE": 0.05, "ωB97M-V on a cluster": -0.2}, {"member": "HF", "note": "Its own record lists a doubt. The path's end has H74 on the far side of Ge39 from the bond that parted.", "r²SCAN+rVV10": -0.22, "HSE06-D3(BJ)": -0.17, "rev-vdW-DF2": -0.17, "RPBE": 0.0}], "agreement": {"margin": 0.03, "all methods but RPBE and ωB97M-V on a cluster": {"on_each_member's_sign": {"agree": 2, "disagree": 0}, "on_each_pair's_order": {"agree": 0, "disagree": 0, "too_close_to_tell": 1}}, "all methods": {"on_each_member's_sign": {"agree": 0, "disagree": 1, "too_close_to_tell": 1}, "on_each_pair's_order": {"agree": 0, "disagree": 1}}, "HSE06-D3(BJ) against r²SCAN+rVV10": {"on_each_member's_sign": {"agree": 2, "disagree": 0}, "on_each_pair's_order": {"agree": 0, "disagree": 0, "too_close_to_tell": 1}, "mean_difference": 0.015, "mean_absolute_difference_as_percent_of_the_mean_size": 16.7, "mean_absolute_difference_in_changes_between_members_as_percent_of_their_mean_size": null}, "rev-vdW-DF2 against r²SCAN+rVV10": {"on_each_member's_sign": {"agree": 2, "disagree": 0}, "on_each_pair's_order": {"agree": 0, "disagree": 0, "too_close_to_tell": 1}, "mean_difference": 0.03, "mean_absolute_difference_as_percent_of_the_mean_size": 14.3, "mean_absolute_difference_in_changes_between_members_as_percent_of_their_mean_size": null}, "RPBE against r²SCAN+rVV10": {"on_each_member's_sign": {"agree": 0, "disagree": 1, "too_close_to_tell": 1}, "on_each_pair's_order": {"agree": 0, "disagree": 0, "too_close_to_tell": 1}, "mean_difference": 0.235, "mean_absolute_difference_as_percent_of_the_mean_size": 111.9, "mean_absolute_difference_in_changes_between_members_as_percent_of_their_mean_size": null}}}]}